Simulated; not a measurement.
{"formula": "Co2RhSn3", "space_group": "Cmmm", "property": "Bader charges", "method": {"name": "r²SCAN, with Bader's analysis of the density", "program": "our DFT code", "known_error": "In our tests on over 100 crystals, our DFT code's and VASP's mean charges of an element differed by 0.01 e in the median, and by about 0.3 e at most, in perchlorates, where our DFT code's match a calculation with all the electrons."}, "notes": ["Sites are numbered by element in the order of the structure's list, and are given only where an element's atoms differ by 0.05 e or more.", "A Bader charge is not an oxidation state: in a salt it's usually smaller, and in an alloy it also counts how the atoms share the space.", "Our own script averages the atoms' charges, and gives any maximum of the density on a bond between two like atoms of a non-metal or metalloid to those atoms.", "Electrons between the atoms, as in an electride, count as an atom's unless the density has a maximum there.", "The values leave out spin–orbit coupling.", "The remaining notes are on the crystal's structure and ground state.", "r²SCAN puts the magnetic metals Cr, Fe and Co too low in energy beside many of their compounds, so one that has been made can seem unstable, most of all where that element is among its competing phases. r²SCAN puts grey tin, the reference for Sn, about 0.1 eV per atom too far below white tin, the metal (against the real difference in Mehl et al., arXiv:2010.07168). So a metal's formation energy can be about 0.1 eV too high for each Sn atom, as our fit to measured intermetallics also finds, with a wide scatter. That changes its energy above the hull only where elemental Sn is a competing phase.", "r²SCAN can give a metal moments that are too large, or that the real one lacks, and can choose the wrong order."], "caution": "The crystal's structure or ground state is in some doubt; see the notes after the results.", "values": {"mean_charges_e": {"Co": -0.12, "Rh": -0.83, "Sn": 0.36}, "charges_of_unlike_sites_e": {"Sn1": 0.42, "Sn2": 0.32}, "mean_basin_volumes_Å3": {"Co": 12.9, "Rh": 18.4, "Sn": 21.3}}, "structure": {"cell": {"a": 5.3, "b": 9.464, "c": 4.314}, "sites": [["Co", "4e", 0.25, 0.25, 0], ["Rh", "2a", 0, 0, 0], ["Sn", "2b", 0.5, 0, 0], ["Sn", "4j", 0, 0.1718, 0.5]], "relaxed_in": "r²SCAN", "starting_structure": "a calculated one, made by putting other elements into a structure from the Materials Project or the Crystallography Open Database and relaxing it with the learned potential PET-OMat"}, "ground_state": {"method": "r²SCAN", "program": "our DFT code", "energy_above_hull_meV_per_atom": 87, "magnetic_order": "antiferromagnetic"}, "repeats": [{"of": "Bader's analysis", "report": ["VASP has no result, since this run didn't finish."]}], "notes_on_the_results": {"notes": ["The remaining notes are on the crystal's structure and ground state.", "In its magnetic order, a distortion shifts atoms by up to 0.02 Å, which is averaged out in the structure that is given."]}, "run_times": {"this_property": ["Our DFT code, r²SCAN single point with Bader charges, 2 runs (24 atoms, 288 k-points, spin-polarised): 3.2 to 10 min each on 16 vCPUs (Intel Xeon)."]}}